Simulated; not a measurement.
{"formula": "Rb2NbCl6", "space_group": "I4/mmm", "property": "refractive index and optical absorption", "method": {"name": "r²SCAN+rVV10 by independent particles, moved to HSE06's gap, without excitons, local fields, phonons or spin–orbit coupling", "program": "dft", "known_error": "We have no test on magnets, and in our tests on 54 other crystals with direct gaps over 1.2 eV, it missed the refractive index measured below the gap by 3% on average."}, "notes": ["The onsets share the error of HSE06's gap. In our one test on a magnet of a 4d or 5d metal HSE06's gap was about 2 eV wider than the measured one, and in 44 magnetic insulators of 3d metals it missed by 0.7 eV on average.", "The remaining notes are on the crystal's structure and ground state.", "Without a U, the gap in r²SCAN+rVV10 of a compound with moments on an open d shell can be several times too narrow.", "r²SCAN+rVV10 can choose the wrong magnetic order, or give one to a crystal that really has none."], "caution": "Some of these results are doubtful; see the notes after them.", "values": {"refractive_index_at_long_wavelengths": 1.84, "electronic_permittivity": 3.37, "refractive_index_at_589_nm": 1.88, "refractive_index_at_589_nm_by_polarisation": {"across c": 1.86, "along c": 1.91}, "birefringence_at_long_wavelengths": 0.053, "birefringence_at_589_nm": 0.061, "abbe_number": null, "onset_of_direct_absorption_at_1_per_μm_eV": 1.81, "onset_above_band_gap_eV": 0.23, "onset_of_direct_absorption_at_10_per_μm_eV": 3.09, "direct_absorption_at_589_nm_per_μm": 0.11, "efficiency_of_an_ideal_solar_cell_0.5_μm_thick_by_direct_absorption_percent": 5.0}, "structure": {"cell": {"a": 7.217, "c": 9.487}, "sites": [["Rb", "4d", 0, 0.5, 0.25], ["Nb", "2a", 0, 0, 0], ["Cl", "4e", 0, 0, 0.2507], ["Cl", "8h", 0.2393, 0.2393, 0]], "relaxed_in": "r²SCAN+rVV10", "starting_structure": "a calculated one from the Materials Project"}, "ground_state": {"method": "r²SCAN+rVV10", "program": "dft", "energy_above_hull_meV_per_atom": 0, "magnetic_order": "antiferromagnetic"}, "notes_on_the_results": {"notes": ["Every transition is moved up by 1.18 eV, which makes the least direct gap 1.58 eV, as in HSE06. That is also its band gap.", "The transition across r²SCAN+rVV10's least direct gap is forbidden or nearly so: its Kane energy 2|p|²/m is under 0.01 eV. No transition at that point up to 3.0 eV higher has a mean Kane energy of 1 eV.", "Some polarisation reaches 1 per μm at 1.77 eV, and each has done so by 3.06 eV. But they don't all reach it at once until 4.32 eV. By axis, it is first reached at 1.82 eV across c and 1.77 eV along c.", "Up to 9 eV, the mean ε₂, smoothed, has 6 peaks, of which the lowest in energy and the most prominent are 0.13 at 1.8 eV, 0.48 at 3.1 eV, 3.2 at 5.0 eV and 3.9 at 7.7 eV.", "Light of 589 nm lies above the direct gap, so the index there is the real part of a complex one, which we haven't tested and which can change fast with the wavelength. The mean index rises by 0.1000 from 656 to 486 nm, for an Abbe number of 8.8, which doesn't count, since the crystal absorbs at or near those wavelengths.", "Sunlight (AM1.5G) offers 26.3 mA/cm² above the band gap of 1.58 eV, of which a film 500 nm thick on a mirror, with no reflection at its front, absorbs 4.5. With only the radiative loss of a perfect absorber with that gap, a film's efficiency would be 5.0%. That is as uncertain as the absorption near the edge.", "The shift exceeds the gap that it corrects, so the strength of the absorption near the edge is uncertain. Where that absorption is strong, the index is uncertain too, even at long wavelengths. In a magnet one shift for all transitions is crude, and those within an ion's own shell, which colour many such crystals, are missing.", "The order of its spins splits polarisations that the given structure makes alike, so the spread of the onsets is unsure, and the birefringence may owe something to that order."]}, "run_times": {"this_property": ["HSE06 single point with band energies (18 atoms, 16 k-points, bands at 4 k-points, spin-polarised): 27 s on 16 vCPUs (AMD EPYC).", "r²SCAN+rVV10 single point with independent-particle optics, 2 runs (18 atoms, 72 k-points, spin-polarised): 28 s (1 k-point for the optics, 34 empty bands) and 6.4 min (99 empty bands) on 16 vCPUs (AMD EPYC).", "Together these used 2.0 vCPU-hours."]}}